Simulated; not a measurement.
{"formula": "MnFe", "space_group": "P4/nmm", "property": "electric field gradients and quadrupole couplings", "method": {"name": "r²SCAN", "program": "dft", "known_error": "In our tests on 74 crystals, none a known magnet or with a U, 83 quadrupole couplings lay typically 10% from the measured ones, but small ones can be far off, and in four salts with nearly degenerate d orbitals Fe's Mössbauer splittings were mostly 1.6 to 3 times too large."}, "notes": ["The gradients are for atoms at rest. Vzz is the tensor's principal value of largest size. A coupling is the size of eQVzz/h, for the isotope's tabulated quadrupole moment Q (Stone, IAEA, INDC(NDS)-0833, 2021).", "The gradients are those of the magnetic state, whose order, uneven filling of the orbitals or slight distortion can give a site a gradient or an asymmetry that the structure's symmetry forbids. Where it makes a site's atoms differ, the largest is given. An NQR line leaves out the hyperfine field of that order, which would split it.", "The remaining notes are on the crystal's structure and ground state.", "r²SCAN puts the magnetic metals Cr, Fe and Co too low in energy beside many of their compounds, so one that has been made can seem unstable, most of all where that element is among its competing phases.", "r²SCAN can give a metal moments that are too large, or that the real one lacks, and can choose the wrong order.", "r²SCAN's large moments on Mn made several metals' volumes over 5% too large in our tests."], "caution": "Some of these results are doubtful; see the notes after them.", "values": {"sites": {"Mn": {"Vzz_1e21_V_per_m2": 0.02}, "Fe": {"Vzz_1e21_V_per_m2": -0.45, "asymmetry": 0.0}}}, "structure": {"origin_choice": 2, "cell": {"a": 2.69, "c": 7.257}, "sites": [["Mn", "2c", 0.25, 0.25, 0.1312], ["Fe", "2c", 0.25, 0.25, 0.6197]], "relaxed_in": "r²SCAN", "starting_structure": "a calculated one from the Alexandria database"}, "ground_state": {"method": "r²SCAN", "program": "dft", "energy_above_hull_meV_per_atom": 82, "magnetic_order": "antiferromagnetic"}, "notes_on_the_results": {"notes": ["By Löwdin's projections, Mn's d orbitals hold 5.74 electrons, and dxy + dx²−y² − (dxz + dyz)/2 − dz² is −0.01, with z along the axis of Vzz. These counts move charge from anions to cations, so they compare only between sites with like neighbours, and to about 0.03 electron. A positive imbalance makes Vzz more positive, but uneven p orbitals, which aren't counted, often outweigh it.", "At Fe, a coarser mesh of k-points may change the gradient by up to a quarter, or by 0.04 × 10²¹ V/m² where it is small.", "At Mn the asymmetry comes out as 0.00, with Vzz along c, and 55Mn's coupling and highest NQR line as 0.19 and 0.057 MHz. Only Vzz is given as a value, and it shows only that the gradient is near zero, since in a metal so small a one may be mostly the k-mesh's noise."]}, "run_times": {"this_property": ["r²SCAN single point with electric field gradients, 2 runs (8 atoms, spin-polarised): 38 s (1,734 k-points) and 63 s (3,600 k-points) on 16 vCPUs (Intel Xeon).", "r²SCAN single point (8 atoms, 900 k-points, spin-polarised): 98 s on 4 vCPUs (Intel Xeon).", "Together these used 33 vCPU-minutes."]}}